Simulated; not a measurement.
{"formula": "Tc2O7", "space_group": "Pbca", "property": "orbital make-up of the electronic states", "method": {"name": "r²SCAN+rVV10, with Löwdin's projections of the states", "program": "our DFT code", "known_error": "In our tests on 61 crystals, our DFT code and VASP agreed within 0.05 eV on a centre and 1 point on a share nine times in ten, but another choice of orbitals often changes a share by 10 to 60% of itself, and typically moves a centre by 0.1 eV, or by 0.3 for an early metal's d and 0.7 for a metal's p."}, "notes": ["Our DFT code projects the states on free atoms' orbitals, made orthogonal by Löwdin's method, and our own script averages over energy, so counts and shares are approximate.", "A shell's centre is the mean energy of the middle 80% of its filled states, over all its element's atoms, and its marks are the means around their 10% and 90% points. Its count includes its share of the bonds, so a formally empty shell has one too.", "What a shell has below the lowest energy that is counted, as in the 2s bands of N, O and F, is left out, so its count can be short.", "Energies are from the valence-band top, and states are counted down to −12 eV. A shell may have gaps between its marks, so its centre is a mean and needn't be a level. Weight in a distant band can pull a mark far out, and the centre too.", "The shares of the highest filled and the lowest empty state are means over any states that are degenerate with them. Those within 0.3 eV can differ, since a flatter band nearby can outweigh that state.", "The rest of the states lies in shells that aren't named, such as most elements' outer s, or in no orbital, as between the atoms. Most metals' empty p shells aren't projected on, so their neighbours' counts and shares take in part of that weight.", "The remaining notes are on the crystal's structure and ground state.", "In a crystal of molecules, the gap in r²SCAN+rVV10 was typically 35 to 45% narrower than by G₀W₀ in our tests."], "structure": {"cell": {"a": 5.401, "b": 13.681, "c": 7.081}, "sites": [["Tc", "8c", 0.2028, 0.1083, 0.018], ["O", "4a", 0, 0, 0], ["O", "8c", 0.0644, 0.2112, 0.9452], ["O", "8c", 0.0502, 0.5864, 0.8786], ["O", "8c", 0.1946, 0.6225, 0.2409]], "relaxed_in": "r²SCAN+rVV10", "starting_structure": "a measured one from the Crystallography Open Database"}, "values": {"filled_shells": {"Tc 4d": {"electrons_per_atom": 4.2, "centre_eV": -4.37, "lower_mark_eV": -5.7, "upper_mark_eV": -3.3}, "O 2p": {"electrons_per_atom": 4.6, "centre_eV": -2.14, "lower_mark_eV": -5.0, "upper_mark_eV": -0.4}}, "shares_within_0.3_eV_of_the_valence_band_top_percent": {"O 2p": 98, "Tc 4d": 1, "the rest": 1}, "shares_within_0.3_eV_of_the_conduction_band_bottom_percent": {"Tc 4d": 49, "O 2p": 48, "the rest": 3}, "shares_of_the_highest_filled_state_percent": {"O 2p": 98, "Tc 4d": 1, "the rest": 1}, "shares_of_the_lowest_empty_state_percent": {"Tc 4d": 50, "O 2p": 46, "the rest": 3}}, "ground_state": {"method": "r²SCAN+rVV10", "program": "our DFT code", "energy_above_hull_meV_per_atom": 0, "magnetic_order": "none"}, "notes_on_the_results": {"notes": ["The remaining notes are on the crystal's structure and ground state.", "Its volume ends 9% smaller than in the measured structure from which it began. The calculation leaves out thermal and zero-point expansion."]}, "run_times": {"this_property": ["Our DFT code, r²SCAN+rVV10 single point with density of states (36 atoms, 60 k-points, 320-point k-mesh for the density of states): 2.4 min on 16 vCPUs (Intel Xeon)."]}}